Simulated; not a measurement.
{"formula": "ScHBr2", "space_group": "P6_3/mmc", "property": "orbital make-up of the electronic states", "method": {"name": "r²SCAN+rVV10, with Löwdin's projections of the states", "program": "our DFT code", "known_error": "In our tests on 61 crystals, our DFT code and VASP agreed within 0.05 eV on a centre and 1 point on a share nine times in ten, but another choice of orbitals often changes a share by 10 to 60% of itself, and typically moves a centre by 0.1 eV, or by 0.3 for an early metal's d and 0.7 for a metal's p."}, "notes": ["Our DFT code projects the states on free atoms' orbitals, made orthogonal by Löwdin's method, and our own script averages over energy, so counts and shares are approximate.", "A shell's centre is the mean energy of the middle 80% of its filled states, over all its element's atoms, and its marks are the means around their 10% and 90% points. Its count includes its share of the bonds, so a formally empty shell has one too.", "Energies are from the valence-band top, and states are counted down to −12 eV, or −17 for Sc 3d and Br 4p. A shell may have gaps between its marks, so its centre is a mean and needn't be a level. Weight in a distant band can pull a mark far out, and the centre too.", "The shares of the highest filled and the lowest empty state are means over any states that are degenerate with them. Those within 0.3 eV can differ, since a flatter band nearby can outweigh that state.", "The rest of the states lies in shells that aren't named, such as most elements' outer s, or in no orbital, as between the atoms. Most metals' empty p shells aren't projected on, so their neighbours' counts and shares take in part of that weight.", "The d shell of Sc is wide enough to take in part of the neighbours' states, so its weight in the filled states can be too high.", "These states are calculated without spin–orbit coupling, which would split Br 4p.", "The remaining notes are on the crystal's structure and ground state.", "The gap of a halide in r²SCAN+rVV10 is typically 25 to 35% too narrow, by our tests."], "values": {"filled_shells": {"Sc 3d": {"electrons_per_atom": 1.7, "centre_eV": null, "lower_mark_eV": null, "upper_mark_eV": -1.0}, "H 1s": {"electrons_per_atom": 1.2, "centre_eV": -3.17, "lower_mark_eV": -5.2, "upper_mark_eV": -0.8}, "Br 4p": {"electrons_per_atom": 5.3, "centre_eV": -2.62, "lower_mark_eV": -4.4, "upper_mark_eV": -1.3}}, "shares_within_0.3_eV_of_the_valence_band_top_percent": {"Br 4p": 56, "H 1s": 26, "Sc 3d": 17, "the rest": 1}, "shares_within_0.3_eV_of_the_conduction_band_bottom_percent": {"Sc 3d": 82, "Br 4p": 14, "the rest": 4}, "shares_of_the_highest_filled_state_percent": {"Br 4p": 56, "H 1s": 31, "Sc 3d": 12, "the rest": 2}, "shares_of_the_lowest_empty_state_percent": {"Sc 3d": 80, "Br 4p": 14, "the rest": 6}}, "structure": {"cell": {"a": 3.586, "c": 13.838}, "sites": [["Sc", "2b", 0, 0, 0.25], ["H", "2c", "1/3", "2/3", 0.25], ["Br", "4f", "1/3", "2/3", 0.6173]], "relaxed_in": "r²SCAN+rVV10", "starting_structure": "a calculated one from the Open Quantum Materials Database"}, "ground_state": {"method": "r²SCAN+rVV10", "program": "our DFT code", "energy_above_hull_meV_per_atom": 0, "magnetic_order": "none"}, "notes_on_the_results": {"notes": ["Part of Sc 3d lies far down, among the s bands, which pull its lower mark down to −8.0 eV, and can pull its centre too, which comes out at −2.58 eV, so neither is given as a value."]}, "run_times": {"this_property": ["Our DFT code, r²SCAN+rVV10 single point with density of states (8 atoms, 192 k-points, 1,296-point k-mesh for the density of states): 9 s on 16 vCPUs (Intel Xeon)."]}}